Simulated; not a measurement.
{"formula": "Na5AgI6", "space_group": "C2/m", "property": "electric field gradients and quadrupole couplings", "method": {"name": "r²SCAN+rVV10", "program": "dft", "known_error": "In our tests on 74 crystals, 83 quadrupole couplings of various elements lay typically 10% from the measured ones, and within 25% four times in five, though small ones can be far off."}, "notes": ["The gradients are for atoms at rest. Vzz is the tensor's principal value of largest size. A coupling is the size of eQVzz/h, for the isotope's tabulated quadrupole moment Q (Stone, IAEA, INDC(NDS)-0833, 2021). A site's number counts its element's sites in the structure's order.", "Spin–orbit coupling is left out, which can move the gradients at and beside I. In our tests it moved some heavy elements' by next to nothing, and Bi's in Bi₂Se₃ by over half.", "The remaining notes are on the crystal's structure and ground state.", "r²SCAN+rVV10 puts Cu's and Ag's filled d levels too high, so such a compound's gap is typically 1 to 2 eV too narrow, and can close."], "values": {"sites": {"Na1": {"Vzz_1e21_V_per_m2": 0.2, "asymmetry": 0.43, "isotope": "23Na", "quadrupole_coupling_size_MHz": 0.512, "highest_NQR_line_MHz": 0.264}, "Na2": {"Vzz_1e21_V_per_m2": -0.102, "asymmetry": 0.13, "isotope": "23Na", "quadrupole_coupling_size_MHz": 0.256, "highest_NQR_line_MHz": 0.128}, "Na3": {"Vzz_1e21_V_per_m2": 0.043, "asymmetry": 0.12, "isotope": "23Na", "quadrupole_coupling_size_MHz": 0.108, "highest_NQR_line_MHz": 0.054}, "Ag": {"Vzz_1e21_V_per_m2": -0.47, "asymmetry": 0.17}, "I1": {"Vzz_1e21_V_per_m2": 7.8, "asymmetry": 0.16, "Vzz_axis": "along its bonds to Ag and Na", "isotope": "127I", "quadrupole_coupling_size_MHz": 130, "highest_NQR_line_MHz": 38.7}, "I2": {"Vzz_1e21_V_per_m2": 7.0, "asymmetry": 0.09, "Vzz_axis": "along its bonds to Ag and Na", "isotope": "127I", "quadrupole_coupling_size_MHz": 117, "highest_NQR_line_MHz": 34.9}}}, "structure": {"cell": {"a": 7.76, "b": 13.448, "c": 7.758, "beta": 109.44}, "sites": [["Na", "2a", 0, 0, 0], ["Na", "4g", 0, 0.3321, 0], ["Na", "4h", 0, 0.1664, 0.5], ["Ag", "2d", 0, 0.5, 0.5], ["I", "4i", 0.2569, 0, 0.7437], ["I", "8j", 0.2447, 0.3371, 0.7457]], "relaxed_in": "r²SCAN+rVV10", "starting_structure": "a calculated one from the Alexandria database"}, "ground_state": {"method": "r²SCAN+rVV10", "program": "dft", "energy_above_hull_meV_per_atom": 13, "magnetic_order": "none"}, "notes_on_the_results": {"notes": ["By Löwdin's projections, I1's p orbital along the axis of Vzz holds 1.86 electrons, and the two across it 1.90 each on average; I2's p orbital along the axis of Vzz holds 1.87 electrons, and the two across it 1.90 each on average. These counts move charge from anions to cations, so they compare only between sites with like neighbours, and to about 0.03 electron. In our tests an imbalance of under 0.2 electron followed the gradient poorly."]}, "run_times": {"this_property": ["r²SCAN+rVV10 single point with electric field gradients (12 atoms, 108 k-points): 12 s on 16 vCPUs (Intel Xeon).", "r²SCAN+rVV10 single point (12 atoms, 108 k-points): 19 s on 16 vCPUs (Intel Xeon).", "Together these used 8.3 vCPU-minutes."]}}